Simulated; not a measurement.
{"series": "S replaced by O (1/4 for each (1×1) cell), on bare (0001) faces of the class: layered", "what_changes": "the material, and with it the slab's cell and thickness", "about": "These values are gathered from the members' own records, and the series may have further members that aren't given here. A pair of members is compared in the methods that have both. The methods disagree on it if two put it in opposite orders, each by more than any stated margin, and it's otherwise too close to tell if one is within that margin. Signs are counted likewise. A percentage is null where the mean size is within the margin. Agreement between methods doesn't show that they're right.", "quantities": [{"quantity": "the mean energy of S(surface) + H₂O(g) → O(surface) + H₂S(g), in eV", "methods_and_checks": ["r²SCAN+rVV10, on the lowest structures that a search on learned potentials and DFT's relaxations found. A mean or a change counts from the starting surface. RPBE, rev-vdW-DF2 and HSE06 are single points on the r²SCAN+rVV10 structures and lattice, and of those only rev-vdW-DF2 has dispersion. The cell keeps the untreated lattice, so a modified layer can be strained. Energies have no zero-point, thermal or spin–orbit terms, and none is a barrier. These values haven't been checked against measurements."], "members": [{"member": "a monolayer of MoS₂, at 2.9 per nm²", "note": "The added atoms lie on the surface, and break none of its back bonds.", "r²SCAN+rVV10": 1.16, "RPBE": 0.95, "rev-vdW-DF2": 1.15, "HSE06": 1.44}, {"member": "a monolayer of WS₂, at 2.9 per nm²", "note": "The added atoms lie on the surface, and break none of its back bonds.", "r²SCAN+rVV10": 1.02, "RPBE": 0.8, "rev-vdW-DF2": 1.0, "HSE06": 1.25}], "agreement": {"margin": 0.03, "all methods": {"on_each_member's_sign": {"agree": 2, "disagree": 0}, "on_each_pair's_order": {"agree": 1, "disagree": 0}}, "RPBE against r²SCAN+rVV10": {"on_each_member's_sign": {"agree": 2, "disagree": 0}, "on_each_pair's_order": {"agree": 1, "disagree": 0}, "mean_difference": -0.215, "mean_absolute_difference_as_percent_of_the_mean_size": 19.7, "mean_absolute_difference_in_changes_between_members_as_percent_of_their_mean_size": 7.1}, "rev-vdW-DF2 against r²SCAN+rVV10": {"on_each_member's_sign": {"agree": 2, "disagree": 0}, "on_each_pair's_order": {"agree": 1, "disagree": 0}, "mean_difference": -0.015, "mean_absolute_difference_as_percent_of_the_mean_size": 1.4, "mean_absolute_difference_in_changes_between_members_as_percent_of_their_mean_size": 7.1}, "HSE06 against r²SCAN+rVV10": {"on_each_member's_sign": {"agree": 2, "disagree": 0}, "on_each_pair's_order": {"agree": 1, "disagree": 0}, "mean_difference": 0.255, "mean_absolute_difference_as_percent_of_the_mean_size": 23.4, "mean_absolute_difference_in_changes_between_members_as_percent_of_their_mean_size": 35.7}}}, {"quantity": "the rise of the vacuum level over the slab's inside, in eV", "methods_and_checks": ["r²SCAN+rVV10, on the lowest structures that a search on learned potentials and DFT's relaxations found. A mean or a change counts from the starting surface. RPBE, rev-vdW-DF2 and HSE06 are single points on the r²SCAN+rVV10 structures and lattice, and of those only rev-vdW-DF2 has dispersion. The cell keeps the untreated lattice, so a modified layer can be strained. Energies have no zero-point, thermal or spin–orbit terms, and none is a barrier. These values haven't been checked against measurements."], "members": [{"member": "a monolayer of MoS₂, at 2.9 per nm²", "r²SCAN+rVV10": 0.29, "RPBE": 0.28, "rev-vdW-DF2": 0.27, "HSE06": 0.32}, {"member": "a monolayer of WS₂, at 2.9 per nm²", "r²SCAN+rVV10": 0.26, "RPBE": 0.25, "rev-vdW-DF2": 0.25, "HSE06": 0.29}], "agreement": {"margin": 0.03, "all methods": {"on_each_member's_sign": {"agree": 2, "disagree": 0}, "on_each_pair's_order": {"agree": 0, "disagree": 0, "too_close_to_tell": 1}}, "RPBE against r²SCAN+rVV10": {"on_each_member's_sign": {"agree": 2, "disagree": 0}, "on_each_pair's_order": {"agree": 0, "disagree": 0, "too_close_to_tell": 1}, "mean_difference": -0.01, "mean_absolute_difference_as_percent_of_the_mean_size": 3.6, "mean_absolute_difference_in_changes_between_members_as_percent_of_their_mean_size": null}, "rev-vdW-DF2 against r²SCAN+rVV10": {"on_each_member's_sign": {"agree": 2, "disagree": 0}, "on_each_pair's_order": {"agree": 0, "disagree": 0, "too_close_to_tell": 1}, "mean_difference": -0.015, "mean_absolute_difference_as_percent_of_the_mean_size": 5.5, "mean_absolute_difference_in_changes_between_members_as_percent_of_their_mean_size": null}, "HSE06 against r²SCAN+rVV10": {"on_each_member's_sign": {"agree": 2, "disagree": 0}, "on_each_pair's_order": {"agree": 0, "disagree": 0, "too_close_to_tell": 1}, "mean_difference": 0.03, "mean_absolute_difference_as_percent_of_the_mean_size": 10.9, "mean_absolute_difference_in_changes_between_members_as_percent_of_their_mean_size": null}}}]}